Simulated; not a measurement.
{"formula": "Zr3Cu", "space_group": "Imm2", "property": "optical response and colour of a metal", "method": {"name": "r²SCAN", "program": "dft", "known_error": "In our tests on 21 metals, its reflectance near 633 nm missed the measured one by 4 percentage points in the median, but by 19 to 28 in copper, TiN and AuAl₂, and in an earlier test by 38 in VN."}, "notes": ["The spectrum is that of independent particles, without local fields or spin–orbit coupling. The free electrons' damping isn't calculated, but taken as 0.1 eV. The transitions between bands are smeared by 0.1 eV, and their lifetimes, which would smooth peaks and dips, are left out.", "A reflectance is a flat surface's at normal incidence, and the colour is that of its mirror reflection in daylight. They and ε are means over polarisations. The film is free-standing and has that mean ε, and the sunlight is AM1.5G. The sphere is far smaller than the wavelength, and a value for a range is a mean over photon energy.", "r²SCAN puts the filled d bands of Cu too high, so any transitions from them begin too low, in a true metal by some tenths of an eV.", "The lowest plasmon is taken as the first energy at which ε₁ rises through zero with an ε₂ under 2, or under 5 if that zero is sharp. The strongest peak of energy loss can lie far higher. Over 8 eV ε₁ often grazes zero, so the plasmon can be many eV wide, and another zero could have counted. Its energy hasn't been tested against measurement."], "caution": "The crystal's structure or ground state is in some doubt; see the notes after the results.", "structure": {"cell": {"a": 3.2, "b": 9.741, "c": 5.216}, "sites": [["Zr", "2a", 0, 0, 0], ["Zr", "4d", 0, 0.2147, 0.4242], ["Cu", "2b", 0, 0.5, 0.0728]], "relaxed_in": "r²SCAN", "starting_structure": "a calculated one from the Alexandria database"}, "values": {"unscreened_plasma_energy_of_free_electrons_eV": 3.34, "least_unscreened_plasma_energy_over_polarisations_eV": 2.75, "polarisation_of_plasmon_and_onset": "along a", "lowest_plasmon_eV": 14.9, "interband_onset_eV": null, "reflectance_percent": {"450 nm": 58, "550 nm": 55, "633 nm": 58, "650 nm": 59}, "permittivity_at_633_nm": {"ε1": -3.4, "ε2": 22}, "interband_ε2": {"0.5 eV": 78, "0.75 eV": 63, "1 eV": 52, "1.25 eV": 39, "1.5 eV": 34, "2 eV": 22, "3 eV": 15, "5 eV": 8.6}, "plasmonic_quality_−ε1/ε2_at_633_nm": 0.15, "colour_CIELAB": {"L*": 80, "a*": 2, "b*": -1, "C*": 3}, "sunlight_absorbed_by_an_opaque_piece_percent": 38, "daylight_through_a_10_nm_film_percent": 21, "width_of_hyperbolic_range_eV": 0.0, "absorption_of_a_small_sphere_in_water_um2_per_um3": {"400 to 700 nm": 14, "700 to 1350 nm": 4.0}, "mean_interband_ε2_from_800_to_2500_nm": 52}, "ground_state": {"method": "r²SCAN", "program": "dft", "energy_above_hull_meV_per_atom": 63, "magnetic_order": "none"}, "notes_on_the_results": {"notes": ["The free electrons' plasma energy is 3.34 eV (3.8 along a, 2.7 along b and 3.4 along c). The plasmon is given for light polarised along a, where the crystal conducts best. That polarisation's ε₁ first rises through zero at 0.59 eV, but with an ε₂ of 71 that is too damped to count as a plasmon. The lowest zero that is sharp, or has little loss, is the plasmon at 14.90 eV.", "For light polarised along a, the ε₂ of the transitions between bands is already over 1 at 0.3 eV, the lowest energy that is looked at, so no onset is given. A clear window, in which it stays under 1 just above the plasmon, is looked for only where the plasmon lies under 5 eV.", "At 633 nm, depending on the polarisation, it reflects 59% along a, 62% along b and 53% along c, a contrast of 9 points.", "The absorption of a small sphere of it in water has no strong, clear peak between 0.5 and 5 eV, but rises to 62 μm² per μm³ by 5 eV. The sphere's plasmon needs ε₁ near −3.5 and a small ε₂.", "From 0.3 eV, the lowest energy that is looked at, to 1.02 eV, ε₁ is negative for one polarisation and positive for another, and that is the widest of several such stretches. But to count as hyperbolic it has to be larger in size than ε₂ in both, and no such range is 0.05 eV wide. Within that stretch it comes nearest at 0.36 eV, where ε is −37 + 94i along a, 32 + 87i along b and 0.60 + 116i along c.", "The remaining notes are on the crystal's structure and ground state.", "Another structure of this formula, one from Alexandria in space group P4/mmm, lies 38 meV per atom below the crystal."]}, "run_times": {"this_property": ["r²SCAN single point with independent-particle optics (4 atoms, 784 k-points, 392-point k-mesh for the optics, 67 bands, k·p interpolation between the k-points): 2.2 min on 4 vCPUs (Intel Xeon)."]}}